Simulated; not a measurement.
{"formula": "MgTe", "space_group": "P6_3/mmc", "property": "band gap under pressure", "method": {"name": "r²SCAN+rVV10, from cells of slightly less and more volume with the shape and atoms relaxed, at 0 K", "program": "dft", "known_error": "In our tests of r²SCAN on nine mostly stiff crystals without moments, the gap's dE/d ln V was on average 1.0 eV from the measured one and its dE/dP 7 meV per GPa, though a soft crystal's error per GPa can be many times that."}, "notes": ["The slopes leave out spin–orbit coupling, which can change them.", "The remaining notes are on the crystal's structure and ground state.", "The gap in r²SCAN+rVV10 is typically 20 to 30% too narrow, by our tests.", "With spin–orbit coupling a gap in r²SCAN+rVV10 is usually too narrow, so it needn't be nearer the real one than the gap without."], "caution": "Some of these results are doubtful; see the notes after them.", "values": {"gap_slope_with_pressure_meV_per_GPa": 2.5, "gap_slope_with_log_volume_eV": -0.13, "least_direct_gap_slope_with_log_volume_eV": -6.8, "hydrostatic_bulk_modulus_GPa": 51.8}, "structure": {"cell": {"a": 4.192, "c": 6.837}, "sites": [["Mg", "2a", 0, 0, 0], ["Te", "2c", "1/3", "2/3", 0.25]], "relaxed_in": "r²SCAN+rVV10", "starting_structure": "a calculated one from the Open Quantum Materials Database"}, "ground_state": {"method": "r²SCAN+rVV10", "program": "dft", "energy_above_hull_meV_per_atom": 23, "band_gap_eV": 1.38, "band_gap_with_spin_orbit_eV": 1.13, "magnetic_order": "none"}, "notes_on_the_results": {"notes": ["With 2% less and more volume (steps of 0.02 in ln V), and the shape and atoms relaxed, the pressure changes by +1.08 and −0.99 GPa, which is a bulk modulus of 51.8 GPa. Each 1% of volume changes a by 0.34% and c by 0.32%.", "The r²SCAN+rVV10 gap changes by +2 meV when squeezed and by −3 meV when stretched, so dE/d ln V is −0.13 eV and dE/dP is 2.5 meV per GPa.", "The least direct gap changes by +138 meV when squeezed and by −134 meV when stretched, so its dE/d ln V is −6.80 eV and its dE/dP is 131.3 meV per GPa.", "A slope of under 1 eV in the volume is within the method's error, so even its sign is unsure.", "The remaining notes are on the crystal's structure and ground state.", "The crystal lies 23 meV per atom above another structure of this formula, a measured one (COD 1538744) in space group P6_3mc."]}, "run_times": {"this_property": ["r²SCAN+rVV10 relaxation in a fixed cell, 5 runs (4 atoms, 486 k-points, 1 step): 9 to 18 s each on 4 vCPUs, summing to 62 s.", "r²SCAN+rVV10 single point with band energies, 3 runs (4 atoms, 144 k-points, bands at 49 k-points): 6 s each on 4 vCPUs (Intel Xeon), summing to 18 s.", "Together these used 5.3 vCPU-minutes."]}}